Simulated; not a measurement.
{"material": "Pm-3m TiRu(110) on Fm-3m Rh(110)", "family": "joints between two conductors", "design": {"substrate": "Rh", "film": "TiRu", "fit": 1}, "method": "One abrupt interface between two stoichiometric slabs in vacuum, at 0 K, with the film strained to the substrate. Indices are on the axes of each space group's standard setting. Each crystal was relaxed beforehand in r²SCAN+rVV10 in VASP. The learned potential PET-MAD ranked its faces and endings, and with D3 chose the arrangement, and but for magnetic metals and some other magnets set the film's thinning and inner displacements and each slab's far face, which DFT holds as they are. r²SCAN+rVV10 in our DFT code (PAW, 480 eV, dipole correction) relaxed up to 6 Å on each side of the interface, and the same atoms of each slab alone, for up to three pairs of endings. The values are those of the pair with the highest work of separation less the cost of its two cuts, which is the potential's less what the bare slabs gain in DFT.", "check_against_measurements": {"summary": "The works were compared with published values for 30 pairs. The 6 pairs of solid elements, whose values rest on estimated surface energies, were 0.27 J/m² off (root mean square), but the 24 of a metal on a carbide, nitride or boride, mostly measured as liquid drops and then raised by 28% (the median by which the solid metals' calculated surface energies exceed their liquids' measured surface tensions), were 1.3 J/m² too high on average, and their differences hardly beat predicting none (1.15 against 1.26 J/m²). The work functions of 41 faces, nearly all of elements, were 0.31 eV off, and 0.11 eV too low on average. Works between other compounds, and the distance, are unchecked. About a fifth of the library was added after this comparison: most of its magnets, ordered alloys and semimetals, every crystal of over 24 atoms, and those with Pr, Nd or a noble gas.", "properties": {"work of separation": {"bar": "missed, with an error in a change of 1.18 J/m², against a bar of 0.45 and 1.44 for predicting no change", "least_change_taken_as_resolved": "1.45 J/m²"}, "contact potential": {"bar": "missed, with an error in a change of 0.41 eV, against a bar of 0.30 and 0.82 for predicting no change", "least_change_taken_as_resolved": "0.45 eV"}}}, "warnings": ["Nothing tests how far the two crystals would react in time, or whether this interface could be grown. Other faces, endings or oxygen contents can give very different values."], "substrate": {"formula": "Rh", "space_group": "Fm-3m", "lattice_lengths_A": [3.795, 3.795, 3.795], "face": "(110)", "cells_in_the_ending": 1, "outer_planes_before_relaxing": "Rh, Rh at 1.3 Å, Rh at 2.7 Å", "bare_work_function_eV": 4.55}, "film": {"formula": "TiRu", "space_group": "Pm-3m", "lattice_lengths_A": [3.064, 3.064, 3.064], "face": "(110)", "cells_in_the_ending": 1, "outer_planes_before_relaxing": "TiRu, TiRu at 2.2 Å", "on_the_relaxed_bare_face": "each element's outermost atom lies at a depth of 0.0 Å for Ti and 0.2 Å for Ru", "note": "The lattice lengths are the unstrained crystal's, and the bare levels the strained film's.", "bare_work_function_eV": 4.57}, "fit": "3 cells of TiRu(110) on 4 of Rh(110), with [1-11] along [1-10], in 40.7 Å² and 72 atoms; the film is strained by +1.1% and +1.1% in the plane and −0.7% along its normal", "values": {"work_of_separation_J_per_m2": 5.04, "shortest_distance_across_A": 2.39, "contact_potential_eV": 0.02}, "standard_errors": {}, "definitions": {"work_of_separation_J_per_m2": "The energy to part the interface into two relaxed slabs, with the film still strained.", "shortest_distance_across_A": "The shortest distance between an atom of the substrate and one of the film.", "contact_potential_eV": "The film's work function less the substrate's, on the bare faces that join."}, "search": ["the learned potential PET-MAD, with D3's dispersion, relaxed 32 placings, and has a work of separation of 5.25 J/m² for this one", "TiRu ends, before relaxing and in one cell of its face, in TiRu, TiRu at 2.2 Å"], "other_endings": [], "bonding": "shortest distance across 2.39 Å (Ti–Rh, the film's atom first); contacts within 1.17 times their covalent radii and 0.7 Å of both atoms' shortest: Ti–Rh 14.7 per nm² at 2.39–2.64 Å, Ru–Rh 14.7 per nm² at 2.53–2.73 Å", "structure": {"cell_A": [[5.366, 0.0, 0.0], [0.0, 7.589, 0.0], [0.0, 0.0, 38.4]], "symbols": "Rh Rh Rh Rh Rh Rh Rh Rh Rh Rh Rh Rh Rh Rh Rh Rh Rh Rh Rh Rh Rh Rh Rh Rh Rh Rh Rh Rh Rh Rh Rh Rh Rh Rh Rh Rh Ti Ru Ti Ru Ti Ru Ti Ru Ti Ru Ti Ru Ti Ru Ti Ru Ti Ru Ti Ru Ti Ru Ti Ru Ti Ru Ti Ru Ti Ru Ti Ru Ti Ru Ti Ru", "substrate_atoms": 36, "positions_from_the_learned_potential_A": [[0.01, 7.59, 7.56], [1.34, 1.9, 8.77], [2.68, 0.0, 10.13], [1.34, 1.9, 11.5], [0.0, 0.0, 12.79], [1.34, 1.9, 14.14], [5.36, 0.0, 15.48], [1.36, 1.89, 16.84], [0.1, 0.02, 18.09], [0.01, 3.79, 7.56], [1.34, 5.69, 8.77], [2.68, 3.8, 10.13], [1.34, 5.69, 11.5], [0.0, 3.79, 12.79], [1.34, 5.69, 14.14], [0.01, 3.79, 15.47], [1.34, 5.72, 16.85], [5.27, 3.78, 18.09], [2.69, 7.59, 7.56], [4.03, 1.9, 8.77], [0.0, 0.0, 10.13], [4.03, 1.9, 11.5], [2.68, 0.0, 12.79], [4.03, 1.89, 14.14], [2.68, 7.58, 15.49], [4.01, 1.9, 16.84], [2.8, 0.0, 18.14], [2.69, 3.79, 7.56], [4.03, 5.69, 8.77], [0.0, 3.8, 10.13], [4.03, 5.69, 11.5], [2.68, 3.79, 12.79], [4.02, 5.69, 14.14], [2.69, 3.8, 15.49], [4.03, 5.67, 16.85], [2.56, 3.79, 18.14], [0.01, 1.89, 30.84], [4.48, 4.41, 30.67], [3.58, 3.15, 28.74], [0.9, 3.14, 28.67], [0.0, 1.88, 26.54], [4.48, 4.41, 26.51], [3.57, 3.15, 24.39], [0.89, 3.15, 24.42], [0.0, 1.88, 22.29], [4.49, 4.41, 22.23], [3.7, 3.05, 20.09], [1.01, 3.16, 20.29], [1.8, 4.42, 30.84], [0.9, 6.94, 30.67], [0.0, 5.68, 28.74], [2.69, 5.67, 28.67], [1.79, 4.41, 26.54], [0.9, 6.94, 26.51], [0.0, 5.67, 24.39], [2.69, 5.67, 24.4], [1.79, 4.43, 22.2], [0.89, 6.94, 22.24], [0.01, 5.68, 19.77], [2.69, 5.68, 20.12], [3.58, 6.95, 30.84], [2.69, 1.88, 30.67], [1.79, 0.62, 28.74], [4.48, 0.61, 28.67], [3.58, 6.94, 26.54], [2.69, 1.88, 26.51], [1.8, 0.61, 24.39], [4.48, 0.6, 24.42], [3.58, 6.92, 22.2], [2.69, 1.88, 22.33], [1.67, 0.7, 20.11], [4.37, 0.59, 20.3]], "relaxed_positions_A": [[0.01, 7.59, 7.56], [1.34, 1.9, 8.77], [2.68, 0.0, 10.13], [1.34, 1.9, 11.5], [0.0, 0.0, 12.79], [1.34, 1.9, 14.15], [5.36, -0.0, 15.48], [1.35, 1.89, 16.84], [0.11, -0.0, 18.1], [0.01, 3.79, 7.56], [1.34, 5.69, 8.77], [2.68, 3.8, 10.13], [1.34, 5.69, 11.5], [0.0, 3.79, 12.79], [1.34, 5.7, 14.14], [0.01, 3.79, 15.48], [1.34, 5.71, 16.84], [5.26, 3.79, 18.1], [2.69, 7.59, 7.56], [4.03, 1.9, 8.77], [0.0, 0.0, 10.13], [4.03, 1.9, 11.5], [2.68, 0.0, 12.79], [4.03, 1.89, 14.15], [2.68, 7.58, 15.49], [4.02, 1.9, 16.84], [2.81, -0.01, 18.13], [2.69, 3.79, 7.56], [4.03, 5.69, 8.77], [0.0, 3.8, 10.13], [4.03, 5.69, 11.5], [2.68, 3.79, 12.79], [4.03, 5.69, 14.14], [2.69, 3.8, 15.49], [4.02, 5.67, 16.84], [2.56, 3.8, 18.13], [0.01, 1.89, 30.84], [4.48, 4.41, 30.68], [3.58, 3.15, 28.74], [0.9, 3.15, 28.67], [0.0, 1.88, 26.54], [4.48, 4.41, 26.51], [3.57, 3.15, 24.39], [0.89, 3.16, 24.42], [0.0, 1.88, 22.29], [4.49, 4.41, 22.25], [3.7, 3.07, 20.1], [1.03, 3.15, 20.28], [1.79, 4.42, 30.84], [0.9, 6.94, 30.68], [0.0, 5.68, 28.74], [2.69, 5.68, 28.67], [1.79, 4.41, 26.54], [0.9, 6.94, 26.51], [0.0, 5.68, 24.37], [2.69, 5.68, 24.41], [1.8, 4.43, 22.2], [0.89, 6.95, 22.25], [0.01, 5.68, 19.81], [2.69, 5.68, 20.09], [3.58, 6.95, 30.84], [2.69, 1.88, 30.68], [1.79, 0.62, 28.74], [4.48, 0.62, 28.67], [3.58, 6.94, 26.54], [2.69, 1.88, 26.51], [1.8, 0.61, 24.39], [4.48, 0.6, 24.42], [3.57, 6.92, 22.21], [2.69, 1.88, 22.34], [1.67, 0.69, 20.11], [4.34, 0.61, 20.29]], "largest_force_eV_per_A": 0.026}, "run_times": ["structure search with the learned potential PET-MAD and D3 (72 atoms): 110 s on 16 vCPUs (AMD EPYC).", "r²SCAN+rVV10 relaxation of a slab in our DFT code, 3 runs (36 to 72 atoms): 23 to 274 s each on 16 vCPUs (AMD EPYC, Intel Xeon).", "r²SCAN+rVV10 single point of a slab in our DFT code, 3 runs (36 to 72 atoms): 16 to 173 s each on 16 vCPUs (AMD EPYC)."]}